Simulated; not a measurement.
{"formula": "BaAg2In5", "space_group": "Immm", "property": "Bader charges", "method": {"name": "r²SCAN, with Bader's analysis of the density", "program": "our DFT code", "known_error": "In our tests on over 100 crystals, our DFT code's and VASP's mean charges of an element differed by 0.01 e in the median, and by about 0.3 e at most, in perchlorates, where our DFT code's match a calculation with all the electrons."}, "notes": ["Sites are numbered by element in the order of the structure's list, and are given only where an element's atoms differ by 0.05 e or more.", "A Bader charge is not an oxidation state: in a salt it's usually smaller, and in an alloy it also counts how the atoms share the space.", "Our own script averages the atoms' charges, and gives any maximum of the density on a bond between two like atoms of a non-metal or metalloid to those atoms.", "Electrons between the atoms, as in an electride, count as an atom's unless the density has a maximum there."], "structure": {"cell": {"a": 4.572, "b": 8.117, "c": 11.194}, "sites": [["Ba", "2a", 0, 0, 0], ["Ag", "4j", 0.5, 0, 0.251], ["In", "2d", 0.5, 0, 0.5], ["In", "8l", 0, 0.1902, 0.3541]], "relaxed_in": "r²SCAN", "starting_structure": "a calculated one from the Alexandria database"}, "values": {"mean_charges_e": {"Ba": 1.28, "Ag": -0.59, "In": -0.02}, "charges_of_unlike_sites_e": {"In1": -0.06, "In2": -0.01}, "mean_basin_volumes_Å3": {"Ba": 29.3, "Ag": 24.0, "In": 26.1}}, "ground_state": {"method": "r²SCAN", "program": "our DFT code", "energy_above_hull_meV_per_atom": 30, "magnetic_order": "none"}, "run_times": {"this_property": ["Our DFT code, r²SCAN single point with Bader charges (8 atoms, 540 k-points): 37 s on 4 vCPUs (AMD EPYC)."]}}